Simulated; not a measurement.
{"fragment": "Al(CH3)2F", "formula": "AlC2H6F", "face": "Al₃Ta(110)", "about": "Part of a network of reactions for the thermal atomic layer deposition of Al3Ta on itself. The slab was cut from the crystal at rev-vdW-DF2's lattice (a = 3.846, c = 8.550 Å), and is 8.1 Å thick, with its lowest 57% of atoms held and Al outermost. In rev-vdW-DF2 it had the lowest surface energy of 23 endings of 9 low-index faces that aren't polar, each in its smallest cell, at chemical potentials midway between those of the film's equilibria with its two neighbouring solids. In rev-vdW-DF2's tests of this slab with Cl, CO and an adatom, a finer k-mesh than the energies' moved an energy of adsorption by up to 0.01 eV (0.7%), a wider cell (where the site was the same) by 0.01 eV (0.6%), and more held layers by 0.04 eV (2.3%), where the percentages are of those energies' mean size.", "method": "Plane-wave PAW DFT. rev-vdW-DF2 made the structures and vibrations, from starts that learned potentials proposed, and r²SCAN+rVV10, optB88-vdW and RPBE are single points on those structures. optB88-vdW is close kin to rev-vdW-DF2, so their agreement shows little, and RPBE has no dispersion, so it binds large fragments too weakly. A star marks what is adsorbed. Each fragment is alone in its cell on a clean face, where a film that grows is crowded and rough. Energies are electronic, with no zero-point energy unless they say so. The slab is Al66Ta18, with its lowest 48 atoms held, in a cell of 1.40 nm² by 25 Å, with a dipole correction. Its k-mesh is 2×2 shifted for structures and 3×3 for energies, which are extrapolated from a Gaussian smearing of 0.2 eV. Each energy had a search for lower electronic states. rev-vdW-DF2's also tested for a magnet, and the other methods have spin only where it found one. Free molecules and solids were relaxed in rev-vdW-DF2 too, in cells and meshes of their own, and each method has one cutoff for them and the slab. Atoms count as bonded within 1.22 times the sum of their covalent radii plus 0.1 Å, and hollows of different stacking aren't told apart. Wavenumbers are with the slab held still, so by the reduced mass the stretch of a bond to one of its atoms is too low, by up to about half where that atom is much the lighter.", "search": "The learned potential PET-MAD relaxed 112 starts, which were made by docking it at random sites. It then tried 64 changes to the lowest. Another learned potential relaxed 144 more starts. DFT relaxed 3 of the proposed structures.", "known_errors": ["Against 9 binding energies of H, O and small molecules on Ru, Rh and Ir, derived from measurements, the mean absolute error was 0.33 eV (29% of the mean size) in rev-vdW-DF2, 0.49 (43%) in r²SCAN+rVV10, 0.33 (29%) in optB88-vdW and 0.29 (25%) in RPBE. In rev-vdW-DF2, all of them were too strong. RPBE's error is mostly that of NH₃ and two alkanes, which it binds too weakly or not at all. In rev-vdW-DF2, 7 differences between them of over 0.2 eV (0.61 on average) were 25% off, and 100% had the right sign. So rev-vdW-DF2 missed our pass mark (0.2 eV and 25%, with differences under 50% off and 85% right in sign). Trends between faces are barely tested. No measured case had a halogen, a precursor or a large ligand, or was on Mo or a compound.", "In all 26 whole reactions that were checked against tabulated enthalpies (of metal halides, carbonyls and RuO₄), all four methods put the way from the gaseous precursor to the film too far uphill, by a mean 1.6 to 1.9 eV a molecule (47% to 57% of the mean size). Their spread doesn't show this error, and how it's shared among the steps is unknown.", "A random 75 early fragments were searched again, about three times as hard and from another seed. In rev-vdW-DF2 that found a state over 0.1 eV lower (3% of a mean formation energy) in 6 of them, by at most 0.8 eV. The larger ones among them had had about 50 to 65 starts on PET-MAD, where later ones have 112."], "first_starts_that_became_something_else_on_PET-MAD": {"Al(CH3)F* + CH3*": 1}, "adsorption_energy_eV": {"reaction": "Al(CH3)2F(g) → Al(CH3)2F*", "rev-vdW-DF2": -1.55, "r²SCAN+rVV10": -1.83, "optB88-vdW": -1.54, "RPBE": -0.77, "range": "1.06 eV, 75% of their mean size (0.29 eV without RPBE)", "signs": "agree"}, "formation_energy_eV": {"reaction": "Al(solid) + 2 CH4(g) + HF(g) → Al(CH3)2F* + 1.5 H2(g)", "rev-vdW-DF2": -1.65, "r²SCAN+rVV10": -1.82, "optB88-vdW": -1.88, "RPBE": -0.73, "range": "1.15 eV, 76% of their mean size (0.23 eV without RPBE)", "signs": "agree"}, "desorption": {"about": "Whole, by detailed balance with an ideal gas, assuming that every collision sticks with no barrier, on 15 sites a nm². It may react sooner. The adsorbate's atoms vibrate harmonically on a rigid slab, with imaginary modes and those under 50 cm⁻¹ raised to that, which understates the entropy of what is loosely bound.", "°C": [200, 300, 400], "rev-vdW-DF2_zero_point_change_on_adsorbing_eV": 0.03, "free_energy_of_adsorption_at_10_Pa_eV": {"rev-vdW-DF2": [-0.14, 0.15, 0.43], "r²SCAN+rVV10": [-0.41, -0.13, 0.16], "optB88-vdW": [-0.12, 0.16, 0.45], "RPBE": [0.65, 0.94, 1.22]}, "log10_rate_constant_per_s": {"rev-vdW-DF2": [2.5, 5.2, 7.1], "r²SCAN+rVV10": [-0.4, 2.8, 5.1], "optB88-vdW": [2.7, 5.4, 7.2], "RPBE": [10.9, 12.2, 13.0], "range": [11.3, 9.4, 7.9], "range_without_RPBE": [3.1, 2.6, 2.1]}}, "in_rev-vdW-DF2": {"bonded": "Al to 2 Al and 1 Ta; C to 1 Al; F to 1 Al", "bonds_to_the_slab_Å": {"Al1–Al(s)": [2.63, 2.77], "Al1–Ta(s)": [2.83], "C2–Al(s)": [2.18], "F10–Al(s)": [1.87]}, "own_bonds_Å": {"Al1–C2": 2.22, "Al1–C6": 1.97, "Al1–F10": 1.88}, "bader_charge_e": -0.89, "bader_charges_e": {"Al1": 1.63, "C2": -0.88, "C6": -0.71, "F10": -0.96}, "work_function_eV": {"clean": 4.01, "with_it": 3.99}, "d_band_centre_of_the_bonded_atoms_when_clean_eV": 0.47, "largest_move_of_a_slab_atom_Å": 0.15, "wavenumbers_cm-1": "67 97 108 116 142 167 174 210 241 280 357 385 431 556 623 637 655 666 1184 1206 1384 1388 1397 1403 2905 2913 2961 2980 2990 2995", "poses_and_their_eV_above_it_on_the_structures_mesh": [["Al to 2 Al and 1 Ta; C to 1 Al; F to 1 Al", 0.0], ["Al to 4 Al and 1 Ta; C to 1 Al; F to 1 Al", 0.01]], "structure_Å": "Al1 0.00 0.00 1.58; C2 -1.40 -1.57 2.29; H3 -1.66 -2.64 2.23; H4 -0.67 -1.56 3.12; H5 -2.31 -1.04 2.64; C6 -0.05 1.22 3.13; H7 -1.00 1.77 3.18; H8 0.76 1.97 3.07; H9 0.07 0.67 4.08; F10 1.42 -1.20 1.85; Ta(s) 0.09 0.42 -1.22; Al(s) 1.55 -1.73 0.06; Al(s) -1.34 -1.74 0.12"}, "run_times": ["a search for a fragment's poses with the learned potential PET-MAD (94 atoms): 645 s on 16 vCPUs (Intel Xeon).", "relaxations with a learned potential, and not DFT (94 atoms): 41 s on one shared H100.", "rev-vdW-DF2 relaxation of a slab, 4 runs (84 to 94 atoms): 35 to 290 s each on 16 vCPUs (AMD EPYC, Intel Xeon).", "rev-vdW-DF2 single point on a slab, with a search for lower electronic states, 4 runs (84 to 94 atoms): 18 to 247 s each on 16 vCPUs (AMD EPYC).", "r²SCAN+rVV10 single point on a slab, with a search for lower electronic states, 2 runs (84 to 94 atoms): 126 to 337 s each on 16 vCPUs (AMD EPYC, Intel Xeon).", "optB88-vdW single point on a slab, with a search for lower electronic states, 2 runs (84 to 94 atoms): 29 to 43 s each on 16 vCPUs (AMD EPYC).", "RPBE single point on a slab, with a search for lower electronic states, 2 runs (84 to 94 atoms): 28 to 145 s each on 16 vCPUs (AMD EPYC, Intel Xeon).", "rev-vdW-DF2 force constants of an adsorbate by finite differences in the DFT code, 2 runs (94 atoms): 543 to 1,109 s each on 16 vCPUs (AMD EPYC, Intel Xeon)."]}